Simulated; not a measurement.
{"step": "Al(CH3)2* + WO2Cl2* → Al(CH3)2Cl* + WO2Cl*", "face": "W(110)", "about": "Part of a network of reactions for the thermal atomic layer deposition of W on itself. The slab was cut from the crystal at rev-vdW-DF2's lattice (a = 3.172 Å), and is 6.7 Å thick, with its lowest 50% of atoms held. In rev-vdW-DF2's tests of this slab with Cl, CO and an adatom, a finer k-mesh than the energies' moved an energy of adsorption by up to 0.04 eV (2.1%), a wider cell (where the site was the same) by 0.010 eV (0.5%), and more held layers by 0.02 eV (0.8%), where the percentages are of those energies' mean size.", "method": "Plane-wave PAW DFT in our DFT code. rev-vdW-DF2 made the structures and vibrations, from starts that learned potentials proposed, and r²SCAN+rVV10, optB88-vdW and RPBE are single points on those structures. optB88-vdW is close kin to rev-vdW-DF2, so their agreement shows little, and RPBE has no dispersion, so it binds large fragments too weakly. A star marks what is adsorbed. Each fragment is alone in its cell on a clean face, where a film that grows is crowded and rough. Energies are electronic, with no zero-point energy unless they say so. The slab is W64, with its lowest 32 atoms held, in a cell of 1.14 nm² by 25 Å, with a dipole correction. Its k-mesh is 3×3 for structures and 3×3 for energies, which are extrapolated from a Gaussian smearing of 0.2 eV. Each energy had a search for lower electronic states. rev-vdW-DF2's also tested for a magnet, and the other methods have spin only where it found one. Wavenumbers are with the slab held still, so by the reduced mass the stretch of a bond to one of its atoms is too low, by up to about half where that atom is much the lighter. Reactants and products are each at their lowest found, and apart, from runs that aren't among those timed here. For a metal complex that any cycle doses, a whole silane, H2, O2, O3 and N2O, that is only among the forms in which it lands from the gas. Atoms count as bonded within 1.22 times the sum of their covalent radii plus 0.1 Å, and hollows of different stacking aren't told apart.", "search": "The learned potential PET-MAD began 18 scans and 40 guesses with the bonds half made, and refined the lowest, which it also tried at 24 other places. Another learned potential climbed from 32 copies of the lowest tops. DFT tried 2 of the lowest paths, and a lower one may exist. Moves between sites and conformers are taken to be faster than the step. One calculator jumped between all these structures, which is the likely cause of any warning on its trajectory's energy.", "known_errors": ["Against 15 barriers of small molecules on Ru, Rh, Ir and NiAl, derived from measurements (three are those of functionals that match molecular beams, one of them RPBE), the mean absolute error was 0.41 eV (46% of the mean size) in rev-vdW-DF2, 0.50 (55%) in r²SCAN+rVV10, 0.35 (39%) in optB88-vdW and 0.16 (18%) in RPBE. On average rev-vdW-DF2 put the 7 from the gas 0.56 eV (77%) too low, the 5 splittings on the surface 0.29 eV (31%) too low and the 3 recombinations 0.28 eV (22%) too high. In rev-vdW-DF2, 29 differences between them of over 0.2 eV (0.87 on average) were 58% off, and 86% had the right sign. So rev-vdW-DF2 missed our pass mark (0.2 eV and 25%, with differences under 50% off and 85% right in sign). RPBE met it. Trends between faces are barely tested. No measured case had a halogen, a precursor or a large ligand, or was on Mo or a silicide.", "In all 26 whole reactions that were checked against tabulated enthalpies (of metal halides, carbonyls and RuO₄), all four methods put the way from the gaseous precursor to the film too far uphill, by a mean 1.6 to 1.9 eV a molecule (47% to 57% of the mean size). Their spread doesn't show this error, and how it's shared among the steps is unknown.", "A random 162 steps were searched again on PET-MAD alone, about three times as hard and from another seed. In rev-vdW-DF2 its top was over 0.1 eV lower (about 14% of a typical barrier) in 24, and that much higher in 11. Only 10 of the lower ones were converged saddles that lead to the products, and those were at most 0.5 eV lower.", "As a test of the program alone, VASP made r²SCAN+rVV10 single points on the same structures for 1099 steps of smaller fragments without spin. Its barriers differed from our DFT code's by a mean 0.004 eV (0.6% of their mean size), and by at most 0.03."], "outcome": "On the lowest proposed path DFT couldn't converge this step's saddle, so the barrier is only an estimate, which may be too high or too low. The top is no stationary point: DFT relaxed it with its reacting coordinates held where PET-MAD's path was highest, and with springs on any other bond within the adsorbate that was about to part. ", "reaction_energy_eV": {"rev-vdW-DF2": -0.34, "r²SCAN+rVV10": -0.37, "optB88-vdW": -0.35, "RPBE": -0.48, "range": "0.14 eV, 36% of their mean size (0.03 eV without RPBE)", "signs": "agree"}, "in_rev-vdW-DF2": {"apart": {"Al(CH3)2*": "Al to 4 W; C to 1 W", "WO2Cl2*": "W to 3 W; Cl to 1 W; Cl to 2 W; O to 1 W (×2)", "Al(CH3)2Cl*": "Al to 3 W; C to 1 W; Cl to 1 W", "WO2Cl*": "W to 4 W; O to 1 W; O to 3 W"}, "at_the_top": {"bonds_to_the_slab_Å": {"Al1–W(s)": [2.71, 2.75, 2.85], "C2–W(s)": [2.52], "W10–W(s)": [2.46, 2.91, 2.96], "Cl11–W(s)": [2.58, 2.63], "O13–W(s)": [2.02], "O14–W(s)": [2.01]}, "own_bonds_Å": {"Al1–C2": 2.08, "Al1–C6": 1.96, "W10–Cl12": 2.4, "W10–O13": 1.83, "W10–O14": 1.86}, "bader_charge_e": -1.42, "bader_charges_e": {"Al1": 1.67, "C2": -0.74, "C6": -0.71, "W10": 1.52, "Cl11": -0.63, "Cl12": -0.59, "O13": -1.0, "O14": -1.04}, "work_function_eV": {"clean": 5.02, "with_it": 4.72}, "d_band_centre_of_the_bonded_atoms_when_clean_eV": 0.0, "largest_move_of_a_slab_atom_Å": 0.23, "wavenumbers_cm-1": "55i 52 58 76 80 101 105 109 115 133 140 159 178 198 202 222 232 264 284 297 391 416 454 474 621 640 653 655 686 700 1160 1167 1321 1370 1393 1408 2794 2920 2932 2982 3004 3038"}}, "doubts": ["Some of these results are doubtful; see the notes after them."], "notes_on_the_results": {"doubts": ["WO2Cl2* has a pose 0.30 eV lower in rev-vdW-DF2 that counts as broken, though its W–Cl distance is only 3.27 Å, so its energy depends on where a bond is taken to end."]}, "run_times": ["a search for a fragment's poses with the learned potential PET-MAD (73 atoms): 382 s on 16 vCPUs (AMD EPYC).", "a search for a step's saddles with the learned potential PET-MAD (78 atoms): 1,316 s on 16 vCPUs (AMD EPYC).", "rev-vdW-DF2 search for a saddle and its ends in our DFT code, with the learned potential PET-MAD choosing the steps, 2 runs (78 atoms): 2,472 to 3,968 s each on 16 vCPUs (Intel Xeon).", "rev-vdW-DF2 relaxation of a slab in our DFT code (64 atoms): 78 s on 16 vCPUs (Intel Xeon).", "rev-vdW-DF2 single point on a slab in our DFT code, with a search for lower electronic states, 3 runs (64 to 78 atoms): 122 to 1,527 s each on 16 vCPUs (AMD EPYC, Intel Xeon).", "r²SCAN+rVV10 single point on a slab in our DFT code, with a search for lower electronic states, 2 runs (64 to 78 atoms): 151 to 281 s each on 16 vCPUs (AMD EPYC).", "optB88-vdW single point on a slab in our DFT code, with a search for lower electronic states, 2 runs (64 to 78 atoms): 45 to 61 s each on 16 vCPUs (AMD EPYC).", "RPBE single point on a slab in our DFT code, with a search for lower electronic states, 2 runs (64 to 78 atoms): 29 to 58 s each on 16 vCPUs (AMD EPYC).", "searches for saddles and their ends with a learned potential, and not DFT (78 atoms): 35 s on one shared H100.", "rev-vdW-DF2 force constants of an adsorbate by finite differences in our DFT code, 3 runs (78 atoms): 1,009 to 1,452 s each on 16 vCPUs (AMD EPYC, Intel Xeon)."]}